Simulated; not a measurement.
{"material": "amorphous Hf₀.₆In₀.₄O₁.₈ on GaN", "family": "amorphous insulators on GaN and silicon carbide", "design": {"channel": "GaN", "host": "Hf", "guest": "In", "share": 0.4, "nitrogen": 0}, "what": "one periodic stack of amorphous Hf₀.₆In₀.₄O₁.₈ and GaN(0001), with two interfaces", "formula": "Ga120Hf24In16H18N120O81", "method": "Quenched from the melt with the learned potential PET-MAD, and partly relaxed in r²SCAN with the channel's inner planes held. The barriers use this stack's line-up, HSE06 edges for the channel, and dielectric-dependent PBE0 edges for the vibrating glass. The channel is two mirrored halves, whose backs are capped with hydrogen and face each other across a gap.", "check_against_measurements": {"summary": "Barriers for holes were compared with 18 photoemission values from three groups, mostly of simple oxides on GaN. A change of insulator within one group's values was 0.63 eV off, against 1.03 eV for predicting no change, but among the metal oxides alone it was hardly better than predicting no change. Barriers for electrons failed the same check (1.6 eV off, no better than no change), and oxynitrides, the interface's own dipole and the other properties are unchecked.", "properties": {"barrier for holes": {"bar": "missed, with an error in a change of 0.63 eV, where 0.5 was allowed and predicting no change gives 1.03", "least_change_taken_as_resolved": "0.65 eV"}}, "failed": {"barrier for electrons": "an error in a change of 1.63 eV, against a bar of 0.50 and 1.60 for predicting no change"}}, "known_limit": "Against 12 measured cases on GaN and SiC, ten of this method's conduction edges were within about 0.8 eV, as often high as low. MgO's was about 3 eV too low, and that of an oxide of Al and Ti 1.5 eV too high. So a change in the barrier for electrons between insulators was no better than predicting none.", "caveats": ["By our own rule, a cell is partly crystallised if its cations' strongest Bragg peak is over half a perfect crystal's. Glassy ones have 0.15 to 0.4 of it, and some lie between.", "The hybrid's gaps of these glasses can miss those of real films by about 2 eV either way. Silica's is 9.9 eV against a measured 8.9 (Afanas'ev and Stesmans, 2000), and MgO's barriers on GaN are 2.3 eV for holes and 0.1 for electrons, against a measured 1.2 and 2.8 (Supardan and colleagues, 2019)."], "against_photoemission": "This very pair wasn't compared. In the check's HfO₂ on GaN, the barrier for holes is 0.31 eV above the median of 2 series of measurements (whose values span 1.3 eV). This design may miss by another amount.", "quench_ps": 13.8, "partly_crystallised": false, "strongest_bragg_peak_of_the_cations": 0.319, "barriers_ev": {"electrons": 0.134, "holes": 1.239}, "r2scan_gap_at_one_k_point_ev": 2.19, "largest_force_left_ev_angstrom": 0.106, "structure_from_learned_potential": {"lattice_angstrom": [[9.567, 5.524, 0.0], [-9.567, 5.524, 0.0], [0.0, 0.0, 46.325]], "sites_fractional": [["Ga", 0.0028, 0.5015, 0.6068], ["Ga", 0.1691, 0.8349, 0.6069], ["Ga", 0.0111, 0.0012, 0.6068], ["Ga", 0.173, 0.3392, 0.606], ["Ga", 0.3388, 0.6704, 0.6092], ["Ga", 0.3408, 0.1707, 0.6042], ["Ga", 0.5069, 0.5005, 0.6047], ["Ga", 0.6666, 0.8332, 0.6061], ["Ga", 0.5052, 0.003, 0.6034], ["Ga", 0.6756, 0.3335, 0.6021], ["Ga", 0.8319, 0.6694, 0.6061], ["Ga", 0.8395, 0.1628, 0.604], ["N", 0.1717, 0.6687, 0.5936], ["N", 0.3342, 1.0, 0.5917], ["N", 0.1735, 0.1725, 0.5919], ["N", 0.3397, 0.5051, 0.5931], ["N", 0.4999, 0.8319, 0.5914], ["N", 0.5068, 0.3341, 0.5903], ["N", 0.6687, 0.6691, 0.5912], ["N", 0.8396, 0.9952, 0.5921], ["N", 0.6749, 0.1662, 0.59], ["N", 0.8401, 0.5063, 0.5917], ["N", 0.0029, 0.8331, 0.5922], ["N", 0.0045, 0.3365, 0.5919], ["Ga", 0.168, 0.6672, 0.5508], ["Ga", 0.3328, 0.9994, 0.5496], ["Ga", 0.1671, 0.1675, 0.5498], ["Ga", 0.3342, 0.5015, 0.5504], ["Ga", 0.4994, 0.8319, 0.5498], ["Ga", 0.5004, 0.3335, 0.5489], ["Ga", 0.6673, 0.6673, 0.5496], ["Ga", 0.834, 0.9984, 0.5499], ["Ga", 0.6677, 0.1662, 0.5486], ["Ga", 0.8353, 0.502, 0.5496], ["Ga", 0.0004, 0.8334, 0.5501], ["Ga", 0.0007, 0.3343, 0.5498], ["N", 0.0, 0.5, 0.5358], ["N", 0.1667, 0.8333, 0.5358], ["N", 0.0, 0.0, 0.5358], ["N", 0.1667, 0.3333, 0.5358], ["N", 0.3333, 0.6667, 0.5358], ["N", 0.3333, 0.1667, 0.5358], ["N", 0.5, 0.5, 0.5358], ["N", 0.6667, 0.8333, 0.5358], ["N", 0.5, 0.0, 0.5358], ["N", 0.6667, 0.3333, 0.5358], ["N", 0.8333, 0.6667, 0.5358], ["N", 0.8333, 0.1667, 0.5358], ["Ga", 0.0, 0.5, 0.4935], ["Ga", 0.1667, 0.8333, 0.4935], ["Ga", 0.0, 0.0, 0.4935], ["Ga", 0.1667, 0.3333, 0.4935], ["Ga", 0.3333, 0.6667, 0.4935], ["Ga", 0.3333, 0.1667, 0.4935], ["Ga", 0.5, 0.5, 0.4935], ["Ga", 0.6667, 0.8333, 0.4935], ["Ga", 0.5, 0.0, 0.4935], ["Ga", 0.6667, 0.3333, 0.4935], ["Ga", 0.8333, 0.6667, 0.4935], ["Ga", 0.8333, 0.1667, 0.4935], ["N", 0.1667, 0.6667, 0.4797], ["N", 0.3333, 1.0, 0.4797], ["N", 0.1667, 0.1667, 0.4797], ["N", 0.3333, 0.5, 0.4797], ["N", 0.5, 0.8333, 0.4797], ["N", 0.5, 0.3333, 0.4797], ["N", 0.6667, 0.6667, 0.4797], ["N", 0.8333, 1.0, 0.4797], ["N", 0.6667, 0.1667, 0.4797], ["N", 0.8333, 0.5, 0.4797], ["N", 0.0, 0.8333, 0.4797], ["N", 1.0, 0.3333, 0.4797], ["Ga", 0.1667, 0.6667, 0.4375], ["Ga", 0.3333, 1.0, 0.4375], ["Ga", 0.1667, 0.1667, 0.4375], ["Ga", 0.3333, 0.5, 0.4375], ["Ga", 0.5, 0.8333, 0.4375], ["Ga", 0.5, 0.3333, 0.4375], ["Ga", 0.6667, 0.6667, 0.4375], ["Ga", 0.8333, 1.0, 0.4375], ["Ga", 0.6667, 0.1667, 0.4375], ["Ga", 0.8333, 0.5, 0.4375], ["Ga", 0.0, 0.8333, 0.4375], ["Ga", 1.0, 0.3333, 0.4375], ["N", 0.0, 0.5, 0.4237], ["N", 0.1667, 0.8333, 0.4237], ["N", 0.0, 0.0, 0.4237], ["N", 0.1667, 0.3333, 0.4237], ["N", 0.3333, 0.6667, 0.4237], ["N", 0.3333, 0.1667, 0.4237], ["N", 0.5, 0.5, 0.4237], ["N", 0.6667, 0.8333, 0.4237], ["N", 0.5, 0.0, 0.4237], ["N", 0.6667, 0.3333, 0.4237], ["N", 0.8333, 0.6667, 0.4237], ["N", 0.8333, 0.1667, 0.4237], ["Ga", 0.0, 0.5, 0.3814], ["Ga", 0.1667, 0.8333, 0.3814], ["Ga", 0.0, 0.0, 0.3814], ["Ga", 0.1667, 0.3333, 0.3814], ["Ga", 0.3333, 0.6667, 0.3814], ["Ga", 0.3333, 0.1667, 0.3814], ["Ga", 0.5, 0.5, 0.3814], ["Ga", 0.6667, 0.8333, 0.3814], ["Ga", 0.5, 0.0, 0.3814], ["Ga", 0.6667, 0.3333, 0.3814], ["Ga", 0.8333, 0.6667, 0.3814], ["Ga", 0.8333, 0.1667, 0.3814], ["N", 0.1667, 0.6667, 0.3676], ["N", 0.3333, 1.0, 0.3676], ["N", 0.1667, 0.1667, 0.3676], ["N", 0.3333, 0.5, 0.3676], ["N", 0.5, 0.8333, 0.3676], ["N", 0.5, 0.3333, 0.3676], ["N", 0.6667, 0.6667, 0.3676], ["N", 0.8333, 1.0, 0.3676], ["N", 0.6667, 0.1667, 0.3676], ["N", 0.8333, 0.5, 0.3676], ["N", 0.0, 0.8333, 0.3676], ["N", 1.0, 0.3333, 0.3676], ["H", 0.3333, 1.0, 0.3456], ["H", 0.1667, 0.1667, 0.3456], ["H", 0.3333, 0.5, 0.3456], ["H", 0.5, 0.8333, 0.3456], ["H", 0.6667, 0.6667, 0.3456], ["H", 0.6667, 0.1667, 0.3456], ["H", 0.8333, 0.5, 0.3456], ["H", 0.0, 0.8333, 0.3456], ["H", 1.0, 0.3333, 0.3456], ["Ga", 0.9996, 0.4967, 0.0001], ["Ga", 0.1655, 0.8331, 0.9994], ["Ga", 0.0013, 0.0018, 0.9994], ["Ga", 0.1634, 0.3292, 0.0015], ["Ga", 0.3335, 0.6637, 0.0077], ["Ga", 0.3308, 0.1657, 0.0026], ["Ga", 0.4989, 0.4977, 0.9986], ["Ga", 0.6661, 0.8279, 0.9991], ["Ga", 0.4946, 0.9997, 0.0001], ["Ga", 0.6682, 0.3322, 0.0013], ["Ga", 0.8307, 0.6636, 0.999], ["Ga", 0.8284, 0.1611, 0.9995], ["N", 0.1664, 0.6654, 0.0139], ["N", 0.3291, 0.9971, 0.0148], ["N", 0.1647, 0.1654, 0.0158], ["N", 0.3348, 0.4985, 0.0151], ["N", 0.5005, 0.8334, 0.0131], ["N", 0.5014, 0.334, 0.0139], ["N", 0.6641, 0.6624, 0.0138], ["N", 0.8295, 0.9957, 0.0136], ["N", 0.6636, 0.1626, 0.0145], ["N", 0.8356, 0.5005, 0.0143], ["N", 0.9978, 0.8304, 0.0128], ["N", 0.9948, 0.3289, 0.0136], ["Ga", 0.1649, 0.6667, 0.0568], ["Ga", 0.3327, 0.9995, 0.0564], ["Ga", 0.1659, 0.1658, 0.0568], ["Ga", 0.3341, 0.4981, 0.0571], ["Ga", 0.5026, 0.8356, 0.0564], ["Ga", 0.5007, 0.334, 0.056], ["Ga", 0.6665, 0.666, 0.0556], ["Ga", 0.8334, 0.9997, 0.0555], ["Ga", 0.6669, 0.1664, 0.0561], ["Ga", 0.8336, 0.5006, 0.056], ["Ga", 0.9993, 0.8331, 0.0553], ["Ga", 0.9987, 0.3323, 0.0558], ["N", 0.0, 0.5, 0.0699], ["N", 0.1667, 0.8333, 0.0699], ["N", 0.0, 0.0, 0.0699], ["N", 0.1667, 0.3333, 0.0699], ["N", 0.3333, 0.6667, 0.0699], ["N", 0.3333, 0.1667, 0.0699], ["N", 0.5, 0.5, 0.0699], ["N", 0.6667, 0.8333, 0.0699], ["N", 0.5, 0.0, 0.0699], ["N", 0.6667, 0.3333, 0.0699], ["N", 0.8333, 0.6667, 0.0699], ["N", 0.8333, 0.1667, 0.0699], ["Ga", 0.0, 0.5, 0.1121], ["Ga", 0.1667, 0.8333, 0.1121], ["Ga", 0.0, 0.0, 0.1121], ["Ga", 0.1667, 0.3333, 0.1121], ["Ga", 0.3333, 0.6667, 0.1121], ["Ga", 0.3333, 0.1667, 0.1121], ["Ga", 0.5, 0.5, 0.1121], ["Ga", 0.6667, 0.8333, 0.1121], ["Ga", 0.5, 0.0, 0.1121], ["Ga", 0.6667, 0.3333, 0.1121], ["Ga", 0.8333, 0.6667, 0.1121], ["Ga", 0.8333, 0.1667, 0.1121], ["N", 0.1667, 0.6667, 0.1259], ["N", 0.3333, 1.0, 0.1259], ["N", 0.1667, 0.1667, 0.1259], ["N", 0.3333, 0.5, 0.1259], ["N", 0.5, 0.8333, 0.1259], ["N", 0.5, 0.3333, 0.1259], ["N", 0.6667, 0.6667, 0.1259], ["N", 0.8333, 1.0, 0.1259], ["N", 0.6667, 0.1667, 0.1259], ["N", 0.8333, 0.5, 0.1259], ["N", 0.0, 0.8333, 0.1259], ["N", 1.0, 0.3333, 0.1259], ["Ga", 0.1667, 0.6667, 0.1682], ["Ga", 0.3333, 1.0, 0.1682], ["Ga", 0.1667, 0.1667, 0.1682], ["Ga", 0.3333, 0.5, 0.1682], ["Ga", 0.5, 0.8333, 0.1682], ["Ga", 0.5, 0.3333, 0.1682], ["Ga", 0.6667, 0.6667, 0.1682], ["Ga", 0.8333, 1.0, 0.1682], ["Ga", 0.6667, 0.1667, 0.1682], ["Ga", 0.8333, 0.5, 0.1682], ["Ga", 0.0, 0.8333, 0.1682], ["Ga", 1.0, 0.3333, 0.1682], ["N", 0.0, 0.5, 0.182], ["N", 0.1667, 0.8333, 0.182], ["N", 0.0, 0.0, 0.182], ["N", 0.1667, 0.3333, 0.182], ["N", 0.3333, 0.6667, 0.182], ["N", 0.3333, 0.1667, 0.182], ["N", 0.5, 0.5, 0.182], ["N", 0.6667, 0.8333, 0.182], ["N", 0.5, 0.0, 0.182], ["N", 0.6667, 0.3333, 0.182], ["N", 0.8333, 0.6667, 0.182], ["N", 0.8333, 0.1667, 0.182], ["Ga", 0.0, 0.5, 0.2243], ["Ga", 0.1667, 0.8333, 0.2243], ["Ga", 0.0, 0.0, 0.2243], ["Ga", 0.1667, 0.3333, 0.2243], ["Ga", 0.3333, 0.6667, 0.2243], ["Ga", 0.3333, 0.1667, 0.2243], ["Ga", 0.5, 0.5, 0.2243], ["Ga", 0.6667, 0.8333, 0.2243], ["Ga", 0.5, 0.0, 0.2243], ["Ga", 0.6667, 0.3333, 0.2243], ["Ga", 0.8333, 0.6667, 0.2243], ["Ga", 0.8333, 0.1667, 0.2243], ["N", 0.1667, 0.6667, 0.2381], ["N", 0.3333, 1.0, 0.2381], ["N", 0.1667, 0.1667, 0.2381], ["N", 0.3333, 0.5, 0.2381], ["N", 0.5, 0.8333, 0.2381], ["N", 0.5, 0.3333, 0.2381], ["N", 0.6667, 0.6667, 0.2381], ["N", 0.8333, 1.0, 0.2381], ["N", 0.6667, 0.1667, 0.2381], ["N", 0.8333, 0.5, 0.2381], ["N", 0.0, 0.8333, 0.2381], ["N", 1.0, 0.3333, 0.2381], ["H", 0.3333, 1.0, 0.2601], ["H", 0.1667, 0.1667, 0.2601], ["H", 0.3333, 0.5, 0.2601], ["H", 0.5, 0.8333, 0.2601], ["H", 0.6667, 0.6667, 0.2601], ["H", 0.6667, 0.1667, 0.2601], ["H", 0.8333, 0.5, 0.2601], ["H", 0.0, 0.8333, 0.2601], ["H", 1.0, 0.3333, 0.2601], ["O", 0.822, 0.8319, 0.9127], ["O", 0.0059, 0.5068, 0.6473], ["In", 0.1211, 0.7362, 0.7989], ["O", 0.8032, 0.3655, 0.7487], ["O", 0.3398, 0.7374, 0.746], ["In", 0.729, 0.1094, 0.8641], ["Hf", 0.5393, 0.4723, 0.7839], ["O", 0.1051, 0.1422, 0.8315], ["O", 0.3744, 0.1789, 0.644], ["O", 0.4218, 0.4667, 0.7507], ["In", 0.2185, 0.3332, 0.8118], ["O", 0.9938, 0.3194, 0.6885], ["O", 0.63, 0.41, 0.8509], ["O", 0.6336, 0.6311, 0.8143], ["Hf", 0.4993, 0.8689, 0.6697], ["In", 0.4643, 0.7152, 0.8231], ["Hf", 0.0386, 0.9369, 0.8277], ["Hf", 0.5479, 0.3338, 0.6661], ["O", 0.7956, 0.1322, 0.9596], ["O", 0.9112, 0.0343, 0.6998], ["O", 0.3347, 0.6745, 0.651], ["O", 0.4894, 0.4944, 0.9584], ["O", 0.341, 0.6524, 0.9187], ["O", 0.3766, 0.5276, 0.7987], ["O", 0.1243, 0.9106, 0.7084], ["O", 0.2566, 0.3699, 0.856], ["Hf", 0.2478, 0.024, 0.6727], ["O", 0.5345, 0.4639, 0.6962], ["In", 0.84, 0.9899, 0.9393], ["O", 0.3597, 0.9838, 0.7477], ["O", 0.6877, 0.414, 0.7965], ["O", 0.3463, 0.9016, 0.6894], ["In", 0.9822, 0.6674, 0.668], ["O", 0.5946, 0.8333, 0.7874], ["Hf", 0.7666, 0.8037, 0.7881], ["O", 0.0688, 0.0333, 0.6456], ["O", 0.7117, 0.5251, 0.9106], ["O", 0.7026, 0.3291, 0.9625], ["O", 0.6307, 0.8129, 0.6451], ["O", 0.1814, 0.3529, 0.9068], ["O", 0.592, 0.7882, 0.6999], ["Hf", 0.4688, 0.9108, 0.7732], ["O", 0.6424, 0.0584, 0.7505], ["In", 0.4493, 0.8338, 0.8901], ["Hf", 0.168, 0.4989, 0.6756], ["Hf", 0.8418, 0.492, 0.936], ["O", 0.649, 0.0742, 0.6949], ["O", 0.2598, 0.859, 0.9018], ["O", 0.1814, 0.8312, 0.9598], ["O", 0.8945, 0.0863, 0.8813], ["In", 0.293, 0.0158, 0.9344], ["O", 0.6319, 0.0032, 0.9077], ["O", 0.5784, 0.681, 0.8918], ["In", 0.799, 0.2587, 0.6695], ["In", 0.7286, 0.9679, 0.7227], ["O", 0.8245, 0.6811, 0.6461], ["O", 0.9683, 0.5404, 0.8139], ["O", 0.6937, 0.327, 0.6415], ["Hf", 0.3528, 0.5155, 0.887], ["O", 0.1201, 0.8064, 0.8431], ["O", 0.7053, 0.3464, 0.6965], ["O", 0.756, 0.3183, 0.9082], ["O", 0.4797, 0.01, 0.9611], ["Hf", 0.6055, 0.1999, 0.7264], ["In", 0.6515, 0.6664, 0.672], ["Hf", 0.0581, 0.7898, 0.8821], ["In", 0.8021, 0.5756, 0.8279], ["O", 0.862, 0.9395, 0.7552], ["O", 0.1723, 0.3547, 0.6463], ["O", 0.84, 0.9086, 0.8274], ["O", 0.8018, 0.6299, 0.9596], ["O", 0.5238, 0.0079, 0.642], ["O", 0.0997, 0.3821, 0.7811], ["O", 0.35, 0.662, 0.8607], ["Hf", 0.1136, 0.1821, 0.8785], ["O", 0.8536, 0.6468, 0.7033], ["O", 0.4038, 0.2813, 0.8046], ["O", 0.0024, 0.6218, 0.908], ["O", 0.0124, 0.5199, 0.9605], ["O", 0.8544, 0.7109, 0.8634], ["O", 0.1758, 0.9655, 0.7952], ["Hf", 0.3363, 0.1198, 0.7747], ["O", 0.217, 0.1754, 0.7508], ["O", 0.6678, 0.8055, 0.9595], ["O", 0.7197, 0.625, 0.7608], ["O", 0.6134, 0.8862, 0.8553], ["Hf", 0.2979, 0.3102, 0.9381], ["O", 0.9236, 0.7623, 0.8011], ["In", 0.8995, 0.3623, 0.7886], ["O", 0.4317, 0.182, 0.6982], ["Hf", 0.7693, 0.838, 0.8714], ["O", 0.2615, 0.4558, 0.7095], ["O", 0.4464, 0.4078, 0.904], ["O", 0.1903, 0.3574, 0.9637], ["Hf", 0.6469, 0.6441, 0.9318], ["O", 0.5348, 0.4866, 0.6433], ["Hf", 0.0309, 0.1683, 0.6682], ["In", 0.179, 0.6713, 0.9345], ["O", 0.771, 0.2303, 0.8229], ["O", 0.3233, 0.1743, 0.9635], ["O", 0.1179, 0.6294, 0.698], ["Hf", 0.8461, 0.5689, 0.7406], ["O", 0.0445, 0.9629, 0.8726], ["O", 0.503, 0.2854, 0.7496], ["O", 0.2079, 0.1345, 0.9106], ["O", 0.0127, 0.0255, 0.961], ["Hf", 0.5875, 0.3362, 0.891], ["Hf", 0.6389, 0.1468, 0.9366], ["Hf", 0.3633, 0.3279, 0.7182], ["O", 0.8654, 0.1496, 0.643], ["Hf", 0.5921, 0.2433, 0.8231], ["O", 0.5696, 0.1612, 0.8632], ["Hf", 0.2193, 0.8003, 0.723], ["In", 0.0434, 0.0211, 0.7294], ["O", 0.4811, 0.0781, 0.7971], ["In", 0.272, 0.5269, 0.7541], ["O", 0.328, 0.7815, 0.8031], ["O", 0.0475, 0.6875, 0.7538], ["O", 0.1967, 0.1763, 0.6924], ["O", 0.156, 0.8447, 0.6472], ["O", 0.4833, 0.1698, 0.9173]]}, "structure_after_r2scan": {"lattice_angstrom": [[9.567, 5.524, 0.0], [-9.567, 5.524, 0.0], [0.0, 0.0, 46.325]], "sites_fractional": [["Ga", 0.9996, 0.5007, 0.6066], ["Ga", 0.1688, 0.8376, 0.6064], ["Ga", 0.0052, 0.0004, 0.6056], ["Ga", 0.17, 0.3382, 0.606], ["Ga", 0.3351, 0.6691, 0.608], ["Ga", 0.3379, 0.1708, 0.6043], ["Ga", 0.5062, 0.5026, 0.6048], ["Ga", 0.6645, 0.832, 0.6062], ["Ga", 0.5033, 0.003, 0.604], ["Ga", 0.6726, 0.3339, 0.6025], ["Ga", 0.8316, 0.6699, 0.6048], ["Ga", 0.8372, 0.1635, 0.6044], ["N", 0.1688, 0.6688, 0.5935], ["N", 0.3344, 0.002, 0.5916], ["N", 0.1714, 0.1726, 0.5918], ["N", 0.3376, 0.5045, 0.5931], ["N", 0.4982, 0.8322, 0.5917], ["N", 0.5047, 0.335, 0.5907], ["N", 0.6674, 0.6696, 0.5908], ["N", 0.8349, 0.9956, 0.5919], ["N", 0.6721, 0.1666, 0.5907], ["N", 0.8373, 0.5047, 0.5914], ["N", 0.0027, 0.8341, 0.5915], ["N", 0.0026, 0.3364, 0.5918], ["Ga", 0.1673, 0.6671, 0.5506], ["Ga", 0.333, 0.9998, 0.5496], ["Ga", 0.1672, 0.1678, 0.5498], ["Ga", 0.3339, 0.5011, 0.5503], ["Ga", 0.4994, 0.8323, 0.5499], ["Ga", 0.5003, 0.3336, 0.5491], ["Ga", 0.667, 0.6675, 0.5494], ["Ga", 0.8332, 0.9986, 0.5499], ["Ga", 0.6675, 0.1662, 0.549], ["Ga", 0.8347, 0.5014, 0.5495], ["Ga", 0.0005, 0.8336, 0.5497], ["Ga", 0.0005, 0.3342, 0.5498], ["N", 0.0, 0.5, 0.5358], ["N", 0.1667, 0.8333, 0.5358], ["N", 0.0, 0.0, 0.5358], ["N", 0.1667, 0.3333, 0.5358], ["N", 0.3333, 0.6667, 0.5358], ["N", 0.3333, 0.1667, 0.5358], ["N", 0.5, 0.5, 0.5358], ["N", 0.6667, 0.8333, 0.5358], ["N", 0.5, 0.0, 0.5358], ["N", 0.6667, 0.3333, 0.5358], ["N", 0.8333, 0.6667, 0.5358], ["N", 0.8333, 0.1667, 0.5358], ["Ga", 0.0, 0.5, 0.4935], ["Ga", 0.1667, 0.8333, 0.4935], ["Ga", 0.0, 0.0, 0.4935], ["Ga", 0.1667, 0.3333, 0.4935], ["Ga", 0.3333, 0.6667, 0.4935], ["Ga", 0.3333, 0.1667, 0.4935], ["Ga", 0.5, 0.5, 0.4935], ["Ga", 0.6667, 0.8333, 0.4935], ["Ga", 0.5, 0.0, 0.4935], ["Ga", 0.6667, 0.3333, 0.4935], ["Ga", 0.8333, 0.6667, 0.4935], ["Ga", 0.8333, 0.1667, 0.4935], ["N", 0.1667, 0.6667, 0.4797], ["N", 0.3333, 1.0, 0.4797], ["N", 0.1667, 0.1667, 0.4797], ["N", 0.3333, 0.5, 0.4797], ["N", 0.5, 0.8333, 0.4797], ["N", 0.5, 0.3333, 0.4797], ["N", 0.6667, 0.6667, 0.4797], ["N", 0.8333, 1.0, 0.4797], ["N", 0.6667, 0.1667, 0.4797], ["N", 0.8333, 0.5, 0.4797], ["N", 0.0, 0.8333, 0.4797], ["N", 1.0, 0.3333, 0.4797], ["Ga", 0.1667, 0.6667, 0.4375], ["Ga", 0.3333, 1.0, 0.4375], ["Ga", 0.1667, 0.1667, 0.4375], ["Ga", 0.3333, 0.5, 0.4375], ["Ga", 0.5, 0.8333, 0.4375], ["Ga", 0.5, 0.3333, 0.4375], ["Ga", 0.6667, 0.6667, 0.4375], ["Ga", 0.8333, 1.0, 0.4375], ["Ga", 0.6667, 0.1667, 0.4375], ["Ga", 0.8333, 0.5, 0.4375], ["Ga", 0.0, 0.8333, 0.4375], ["Ga", 1.0, 0.3333, 0.4375], ["N", 0.0, 0.5, 0.4237], ["N", 0.1667, 0.8333, 0.4237], ["N", 0.0, 0.0, 0.4237], ["N", 0.1667, 0.3333, 0.4237], ["N", 0.3333, 0.6667, 0.4237], ["N", 0.3333, 0.1667, 0.4237], ["N", 0.5, 0.5, 0.4237], ["N", 0.6667, 0.8333, 0.4237], ["N", 0.5, 0.0, 0.4237], ["N", 0.6667, 0.3333, 0.4237], ["N", 0.8333, 0.6667, 0.4237], ["N", 0.8333, 0.1667, 0.4237], ["Ga", 0.0, 0.5, 0.3814], ["Ga", 0.1667, 0.8333, 0.3814], ["Ga", 0.0, 0.0, 0.3814], ["Ga", 0.1667, 0.3333, 0.3814], ["Ga", 0.3333, 0.6667, 0.3814], ["Ga", 0.3333, 0.1667, 0.3814], ["Ga", 0.5, 0.5, 0.3814], ["Ga", 0.6667, 0.8333, 0.3814], ["Ga", 0.5, 0.0, 0.3814], ["Ga", 0.6667, 0.3333, 0.3814], ["Ga", 0.8333, 0.6667, 0.3814], ["Ga", 0.8333, 0.1667, 0.3814], ["N", 0.1667, 0.6667, 0.3676], ["N", 0.3333, 1.0, 0.3676], ["N", 0.1667, 0.1667, 0.3676], ["N", 0.3333, 0.5, 0.3676], ["N", 0.5, 0.8333, 0.3676], ["N", 0.5, 0.3333, 0.3676], ["N", 0.6667, 0.6667, 0.3676], ["N", 0.8333, 1.0, 0.3676], ["N", 0.6667, 0.1667, 0.3676], ["N", 0.8333, 0.5, 0.3676], ["N", 0.0, 0.8333, 0.3676], ["N", 1.0, 0.3333, 0.3676], ["H", 0.3333, 1.0, 0.3456], ["H", 0.1667, 0.1667, 0.3456], ["H", 0.3333, 0.5, 0.3456], ["H", 0.5, 0.8333, 0.3456], ["H", 0.6667, 0.6667, 0.3456], ["H", 0.6667, 0.1667, 0.3456], ["H", 0.8333, 0.5, 0.3456], ["H", 0.0, 0.8333, 0.3456], ["H", 1.0, 0.3333, 0.3456], ["Ga", 0.998, 0.4975, 0.9996], ["Ga", 0.1644, 0.8342, 0.9992], ["Ga", 0.0008, 0.0018, 0.999], ["Ga", 0.1616, 0.3303, 0.0015], ["Ga", 0.3327, 0.6638, 0.0073], ["Ga", 0.3297, 0.1672, 0.0024], ["Ga", 0.4977, 0.4982, 0.9989], ["Ga", 0.6644, 0.8274, 0.999], ["Ga", 0.4931, 0.9998, 0.0001], ["Ga", 0.6676, 0.3323, 0.0012], ["Ga", 0.8283, 0.6633, 0.9986], ["Ga", 0.8267, 0.161, 0.9991], ["N", 0.1656, 0.6662, 0.0136], ["N", 0.3279, 0.9983, 0.0147], ["N", 0.1631, 0.1661, 0.0156], ["N", 0.3334, 0.4984, 0.0151], ["N", 0.4996, 0.8338, 0.0131], ["N", 0.5011, 0.3345, 0.0138], ["N", 0.6631, 0.6627, 0.0138], ["N", 0.8291, 0.9961, 0.0132], ["N", 0.6627, 0.1628, 0.0143], ["N", 0.8342, 0.501, 0.0141], ["N", 0.9962, 0.8301, 0.0127], ["N", 0.9925, 0.3294, 0.0134], ["Ga", 0.1647, 0.6668, 0.0565], ["Ga", 0.3325, 0.9998, 0.0563], ["Ga", 0.1656, 0.1659, 0.0566], ["Ga", 0.3339, 0.4981, 0.0571], ["Ga", 0.5024, 0.8356, 0.0563], ["Ga", 0.5007, 0.334, 0.0559], ["Ga", 0.6665, 0.666, 0.0556], ["Ga", 0.8333, 0.9999, 0.0553], ["Ga", 0.6668, 0.1665, 0.056], ["Ga", 0.8334, 0.5008, 0.0558], ["Ga", 0.9989, 0.8329, 0.0551], ["Ga", 0.9982, 0.3323, 0.0557], ["N", 0.0, 0.5, 0.0699], ["N", 0.1667, 0.8333, 0.0699], ["N", 0.0, 0.0, 0.0699], ["N", 0.1667, 0.3333, 0.0699], ["N", 0.3333, 0.6667, 0.0699], ["N", 0.3333, 0.1667, 0.0699], ["N", 0.5, 0.5, 0.0699], ["N", 0.6667, 0.8333, 0.0699], ["N", 0.5, 0.0, 0.0699], ["N", 0.6667, 0.3333, 0.0699], ["N", 0.8333, 0.6667, 0.0699], ["N", 0.8333, 0.1667, 0.0699], ["Ga", 0.0, 0.5, 0.1121], ["Ga", 0.1667, 0.8333, 0.1121], ["Ga", 0.0, 0.0, 0.1121], ["Ga", 0.1667, 0.3333, 0.1121], ["Ga", 0.3333, 0.6667, 0.1121], ["Ga", 0.3333, 0.1667, 0.1121], ["Ga", 0.5, 0.5, 0.1121], ["Ga", 0.6667, 0.8333, 0.1121], ["Ga", 0.5, 0.0, 0.1121], ["Ga", 0.6667, 0.3333, 0.1121], ["Ga", 0.8333, 0.6667, 0.1121], ["Ga", 0.8333, 0.1667, 0.1121], ["N", 0.1667, 0.6667, 0.1259], ["N", 0.3333, 1.0, 0.1259], ["N", 0.1667, 0.1667, 0.1259], ["N", 0.3333, 0.5, 0.1259], ["N", 0.5, 0.8333, 0.1259], ["N", 0.5, 0.3333, 0.1259], ["N", 0.6667, 0.6667, 0.1259], ["N", 0.8333, 1.0, 0.1259], ["N", 0.6667, 0.1667, 0.1259], ["N", 0.8333, 0.5, 0.1259], ["N", 0.0, 0.8333, 0.1259], ["N", 1.0, 0.3333, 0.1259], ["Ga", 0.1667, 0.6667, 0.1682], ["Ga", 0.3333, 1.0, 0.1682], ["Ga", 0.1667, 0.1667, 0.1682], ["Ga", 0.3333, 0.5, 0.1682], ["Ga", 0.5, 0.8333, 0.1682], ["Ga", 0.5, 0.3333, 0.1682], ["Ga", 0.6667, 0.6667, 0.1682], ["Ga", 0.8333, 1.0, 0.1682], ["Ga", 0.6667, 0.1667, 0.1682], ["Ga", 0.8333, 0.5, 0.1682], ["Ga", 0.0, 0.8333, 0.1682], ["Ga", 1.0, 0.3333, 0.1682], ["N", 0.0, 0.5, 0.182], ["N", 0.1667, 0.8333, 0.182], ["N", 0.0, 0.0, 0.182], ["N", 0.1667, 0.3333, 0.182], ["N", 0.3333, 0.6667, 0.182], ["N", 0.3333, 0.1667, 0.182], ["N", 0.5, 0.5, 0.182], ["N", 0.6667, 0.8333, 0.182], ["N", 0.5, 0.0, 0.182], ["N", 0.6667, 0.3333, 0.182], ["N", 0.8333, 0.6667, 0.182], ["N", 0.8333, 0.1667, 0.182], ["Ga", 0.0, 0.5, 0.2243], ["Ga", 0.1667, 0.8333, 0.2243], ["Ga", 0.0, 0.0, 0.2243], ["Ga", 0.1667, 0.3333, 0.2243], ["Ga", 0.3333, 0.6667, 0.2243], ["Ga", 0.3333, 0.1667, 0.2243], ["Ga", 0.5, 0.5, 0.2243], ["Ga", 0.6667, 0.8333, 0.2243], ["Ga", 0.5, 0.0, 0.2243], ["Ga", 0.6667, 0.3333, 0.2243], ["Ga", 0.8333, 0.6667, 0.2243], ["Ga", 0.8333, 0.1667, 0.2243], ["N", 0.1667, 0.6667, 0.2381], ["N", 0.3333, 1.0, 0.2381], ["N", 0.1667, 0.1667, 0.2381], ["N", 0.3333, 0.5, 0.2381], ["N", 0.5, 0.8333, 0.2381], ["N", 0.5, 0.3333, 0.2381], ["N", 0.6667, 0.6667, 0.2381], ["N", 0.8333, 1.0, 0.2381], ["N", 0.6667, 0.1667, 0.2381], ["N", 0.8333, 0.5, 0.2381], ["N", 0.0, 0.8333, 0.2381], ["N", 1.0, 0.3333, 0.2381], ["H", 0.3333, 1.0, 0.2601], ["H", 0.1667, 0.1667, 0.2601], ["H", 0.3333, 0.5, 0.2601], ["H", 0.5, 0.8333, 0.2601], ["H", 0.6667, 0.6667, 0.2601], ["H", 0.6667, 0.1667, 0.2601], ["H", 0.8333, 0.5, 0.2601], ["H", 0.0, 0.8333, 0.2601], ["H", 1.0, 0.3333, 0.2601], ["O", 0.8117, 0.8305, 0.9118], ["O", 0.9941, 0.5039, 0.6471], ["In", 0.098, 0.7333, 0.7979], ["O", 0.7914, 0.3639, 0.7494], ["O", 0.3219, 0.7266, 0.7453], ["In", 0.7152, 0.1115, 0.864], ["Hf", 0.5235, 0.4639, 0.7837], ["O", 0.0873, 0.1416, 0.8321], ["O", 0.3693, 0.1824, 0.6442], ["O", 0.3985, 0.4532, 0.7516], ["In", 0.2009, 0.3311, 0.812], ["O", 0.9908, 0.3209, 0.6896], ["O", 0.6137, 0.4084, 0.8513], ["O", 0.6171, 0.6245, 0.8133], ["Hf", 0.4828, 0.8518, 0.6688], ["In", 0.4432, 0.7115, 0.8224], ["Hf", 0.0199, 0.9346, 0.8281], ["Hf", 0.5416, 0.3424, 0.6662], ["O", 0.7922, 0.1306, 0.959], ["O", 0.9033, 0.0325, 0.6996], ["O", 0.3259, 0.6709, 0.6502], ["O", 0.4822, 0.496, 0.9588], ["O", 0.3328, 0.6579, 0.9181], ["O", 0.3591, 0.5238, 0.7986], ["O", 0.1145, 0.9039, 0.706], ["O", 0.2468, 0.3699, 0.8561], ["Hf", 0.2607, 0.0253, 0.6743], ["O", 0.5193, 0.4652, 0.6968], ["In", 0.8369, 0.9861, 0.9398], ["O", 0.3232, 0.9636, 0.7497], ["O", 0.6706, 0.4049, 0.7972], ["O", 0.3431, 0.8967, 0.6915], ["In", 0.9819, 0.681, 0.6673], ["O", 0.5751, 0.8266, 0.7869], ["Hf", 0.7481, 0.7982, 0.7875], ["O", 0.0434, 0.028, 0.6441], ["O", 0.7048, 0.5256, 0.91], ["O", 0.7, 0.3287, 0.9622], ["O", 0.6256, 0.8079, 0.6452], ["O", 0.1721, 0.3555, 0.9068], ["O", 0.5872, 0.7996, 0.6999], ["Hf", 0.4486, 0.9046, 0.7728], ["O", 0.6192, 0.0535, 0.7501], ["In", 0.4349, 0.838, 0.8889], ["Hf", 0.1602, 0.4952, 0.6757], ["Hf", 0.8349, 0.4923, 0.9354], ["O", 0.6651, 0.1109, 0.6961], ["O", 0.25, 0.8632, 0.9008], ["O", 0.1776, 0.8355, 0.9594], ["O", 0.8813, 0.0837, 0.8805], ["In", 0.283, 0.0201, 0.934], ["O", 0.62, 0.0045, 0.9065], ["O", 0.5678, 0.6823, 0.8909], ["In", 0.8077, 0.2838, 0.6697], ["In", 0.7227, 0.9813, 0.7221], ["O", 0.8251, 0.6833, 0.6442], ["O", 0.9521, 0.5392, 0.8146], ["O", 0.6843, 0.3286, 0.6424], ["Hf", 0.3408, 0.5177, 0.8868], ["O", 0.1055, 0.8041, 0.8426], ["O", 0.7139, 0.3836, 0.6992], ["O", 0.7472, 0.3176, 0.9073], ["O", 0.4766, 0.0098, 0.9612], ["Hf", 0.6115, 0.2143, 0.727], ["In", 0.6635, 0.6766, 0.674], ["Hf", 0.0483, 0.7928, 0.8816], ["In", 0.7848, 0.5731, 0.8281], ["O", 0.844, 0.9321, 0.7544], ["O", 0.1653, 0.3547, 0.6463], ["O", 0.8213, 0.9069, 0.8264], ["O", 0.7935, 0.6281, 0.9592], ["O", 0.5083, 0.9984, 0.6429], ["O", 0.0785, 0.376, 0.7815], ["O", 0.3333, 0.6613, 0.8604], ["Hf", 0.1017, 0.1829, 0.8784], ["O", 0.8357, 0.6739, 0.7009], ["O", 0.3874, 0.2747, 0.8051], ["O", 0.9938, 0.6233, 0.9075], ["O", 0.0064, 0.5237, 0.9601], ["O", 0.8452, 0.721, 0.8618], ["O", 0.1555, 0.9647, 0.7957], ["Hf", 0.3182, 0.1135, 0.7748], ["O", 0.1995, 0.1636, 0.7494], ["O", 0.6628, 0.8038, 0.9594], ["O", 0.7015, 0.6119, 0.7593], ["O", 0.5966, 0.8879, 0.8544], ["Hf", 0.2908, 0.315, 0.9385], ["O", 0.9061, 0.7596, 0.8008], ["In", 0.8804, 0.3618, 0.7898], ["O", 0.4364, 0.186, 0.698], ["Hf", 0.7518, 0.8407, 0.871], ["O", 0.2507, 0.4536, 0.7097], ["O", 0.4407, 0.4164, 0.9048], ["O", 0.1801, 0.3602, 0.9637], ["Hf", 0.636, 0.6408, 0.9309], ["O", 0.5358, 0.495, 0.6435], ["Hf", 0.0226, 0.1637, 0.6679], ["In", 0.1706, 0.6751, 0.934], ["O", 0.7509, 0.2259, 0.8235], ["O", 0.3187, 0.1799, 0.9635], ["O", 0.1004, 0.6251, 0.6965], ["Hf", 0.8194, 0.5607, 0.7351], ["O", 0.0429, 0.9692, 0.8727], ["O", 0.4866, 0.2792, 0.7499], ["O", 0.2037, 0.1414, 0.9105], ["O", 0.0112, 0.0192, 0.9604], ["Hf", 0.5762, 0.3354, 0.8913], ["Hf", 0.6333, 0.1457, 0.9366], ["Hf", 0.3503, 0.323, 0.7181], ["O", 0.86, 0.1582, 0.6435], ["Hf", 0.5688, 0.2369, 0.8236], ["O", 0.5486, 0.1571, 0.8636], ["Hf", 0.2005, 0.7889, 0.7236], ["In", 0.0264, 0.004, 0.7287], ["O", 0.4642, 0.0724, 0.7968], ["In", 0.2526, 0.5178, 0.7548], ["O", 0.3048, 0.7746, 0.8022], ["O", 0.0194, 0.6793, 0.7512], ["O", 0.194, 0.1719, 0.6909], ["O", 0.1617, 0.8536, 0.6466], ["O", 0.4768, 0.1722, 0.9184]]}, "definitions": "The barrier for holes is the channel's valence edge less the insulator's, and that for electrons is the insulator's conduction edge less the channel's. By our own rule, the glass's valence edge passes over one filled level for every 20 anions, which in oxides usually puts it 0.2 to 0.7 eV under the highest, and with nitrogen can put it further. Its conduction edge passes over up to as many empty levels that are spread over fewer than ten atoms.", "run_times": ["r²SCAN and HSE06 on the channel's crystal (4 atoms): 11 s on 16 vCPUs (Intel Xeon).", "melt, quench and vibrations of the glass with PET-MAD, 6 runs (112 atoms): 2,584 to 2,791 s each on 4 vCPUs (AMD EPYC).", "r²SCAN relaxation of the glass in the DFT code, 6 runs (112 atoms): 167 to 700 s each on 16 vCPUs (AMD EPYC, Intel Xeon).", "levels of the glass in the DFT code, once with HSE06 and twice with dielectric-dependent PBE0, 6 runs (112 atoms): 450 to 1,529 s each on 16 vCPUs (AMD EPYC, Intel Xeon).", "melt and quench of the insulator on the channel with PET-MAD, 10 runs (289 atoms): 1,166 to 2,206 s each on 16 vCPUs (AMD EPYC).", "r²SCAN relaxation of the stack in the DFT code, 10 runs (379 atoms): 403 to 1,829 s each on 16 vCPUs (AMD EPYC, Intel Xeon)."]}